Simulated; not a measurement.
{"material": "amorphous Ge₃₁Sb₇Te₃₂Se₃₀", "nominal_atomic_percent": {"Ge": 31.0, "Sb": 7.0, "Se": 30.0, "Te": 32.0}, "how_its_cells_were_made": "A learned potential (a NEP) cooled 6 melts of about 100 atoms (starting temperature 1200 K) at 0.7 K/ps, under 0.3 GPa, and another, PET-MAD, annealed them. VASP, in r²SCAN+rVV10 without spin, then relaxed each glass's atoms and volume at 0 K. The melts were cooled under a load, which was chosen to bring six trial glasses near their measured densities. So fast a quench leaves more disorder than a real glass has, and the composition may really crystallise or unmix.", "cell": "Number 6 of 6. One cell's values scatter about the glass's.", "atoms_in_the_cell": {"Ge": 31, "Sb": 8, "Se": 30, "Te": 32}, "structure": {"method": "A learned potential's quench, last relaxed in r²SCAN+rVV10 by our DFT code.", "cubic_cell_side_angstrom": 14.675, "positions_angstrom": {"Ge": [[7.15, 8.98, 3.16], [4.69, 6.49, 8.8], [9.57, 0.44, 5.02], [0.47, 1.76, 1.63], [4.19, 13.29, 12.29], [6.18, 0.45, 14.42], [4.24, 4.87, 5.42], [9.38, 1.38, 12.95], [6.57, 8.87, 11.3], [9.15, 11.41, 5.38], [3.2, 2.3, 8.16], [10.52, 11.91, 3.38], [14.16, 14.55, 8.29], [10.71, 0.72, 9.34], [1.73, 3.92, 13.41], [10.75, 3.7, 6.13], [12.73, 8.87, 0.15], [2.7, 5.33, 9.98], [6.98, 12.53, 5.12], [11.79, 8.15, 9.02], [8.1, 5.8, 13.64], [6.64, 2.76, 7.14], [7.42, 13.39, 11.42], [14.33, 6.9, 12.65], [10.94, 14.4, 6.97], [4.23, 13.08, 2.32], [3.43, 3.44, 1.71], [1.91, 7.51, 3.63], [4.18, 9.84, 5.97], [0.56, 11.6, 10.6], [6.67, 4.11, 2.23]], "Sb": [[0.73, 9.06, 7.66], [5.33, 10.29, 14.59], [7.75, 10.26, 9.28], [13.24, 5.93, 6.33], [11.7, 7.51, 12.68], [4.23, 6.68, 13.7], [11.91, 8.42, 2.7], [13.11, 0.87, 13.12]], "Se": [[10.68, 6.03, 5.76], [4.51, 9.81, 12.17], [1.87, 1.73, 14.32], [1.67, 11.4, 8.33], [4.73, 1.06, 12.71], [13.08, 3.3, 5.96], [6.04, 4.77, 14.45], [13.27, 12.76, 9.6], [8.09, 1.8, 0.23], [5.01, 8.37, 4.37], [7.18, 0.21, 5.34], [10.87, 14.21, 13.14], [4.36, 8.18, 1.08], [7.11, 13.01, 13.81], [1.4, 3.3, 3.12], [4.63, 5.34, 3.12], [9.49, 2.74, 4.36], [14.23, 4.48, 12.83], [1.39, 3.78, 8.71], [6.08, 6.52, 10.79], [7.93, 1.04, 11.11], [0.38, 8.38, 14.42], [5.05, 0.58, 1.86], [5.53, 13.07, 10.1], [3.5, 3.96, 11.8], [2.34, 5.47, 0.47], [5.27, 2.58, 9.28], [10.04, 12.17, 7.41], [5.02, 12.06, 6.41], [10.39, 14.23, 2.95]], "Te": [[0.02, 13.23, 13.56], [13.98, 6.58, 3.27], [12.05, 11.39, 14.42], [2.62, 13.68, 4.28], [6.55, 11.85, 2.65], [2.2, 14.51, 8.13], [2.02, 6.06, 5.96], [10.83, 3.5, 12.49], [9.94, 5.22, 0.74], [12.65, 1.91, 1.11], [13.14, 1.91, 9.54], [9.35, 11.66, 11.15], [3.95, 2.31, 5.65], [1.6, 9.9, 5.07], [12.93, 10.92, 3.63], [1.65, 14.05, 11.29], [8.06, 8.44, 13.46], [4.07, 9.03, 8.53], [9.46, 3.02, 8.35], [12.64, 5.74, 9.29], [8.36, 6.1, 2.86], [0.57, 13.94, 2.5], [1.59, 7.51, 10.97], [8.69, 4.77, 11.32], [8.53, 8.97, 5.53], [6.35, 5.63, 6.86], [9.7, 10.77, 1.14], [9.21, 7.84, 9.12], [12.33, 9.69, 11.06], [13.3, 14.22, 5.85], [2.93, 11.73, 0.55], [12.65, 9.34, 6.86]]}}, "density": {"method": "The volume that VASP's r²SCAN+rVV10 gave after the learned potential's quench.", "known_error": "It was about 4% under the measured density in 32 chalcogenide glasses and films.", "g_per_cm3": 5.08}, "thermal_conductivity": {"method": "Calculated by the harmonic theory of Allen and Feldman, in r²SCAN+rVV10 without spin, by our plane-wave PAW DFT code. That relaxed the cell's atoms again at its volume, to 0.003 eV/Å, and found its force constants by perturbation theory, at 300 eV and Γ. They were interpolated to 4×4×4 wavevectors, with the long-ranged forces of the Born charges. A mode's diffusivity sums its couplings to the others by the heat flux, and we gave that sum's delta function a Gaussian's standard deviation of 0.33 meV, which is four spacings of the lower half of the modes. The modes have Bose–Einstein statistics, and the structure is frozen at every temperature. Anharmonicity, the long free paths of sound waves, any electrons' heat and a film's interfaces are left out.", "known_error": "It usually reads low, and it failed its check on changes. For about 35 chalcogenide glasses and films at room temperature, it gave a median of about 0.75 of the measured value, and 0.6 to 1.15 for eight in ten. Most bulk selenides read about 0.7, as did Ge₂Sb₂Te₅, the best-measured film, while one laboratory's films and two Te-rich glasses mostly read high. It followed the changes among bulk Ge–Ga–Se glasses, but among like tellurides it did worse than assuming none. Other temperatures are unchecked, and many such glasses soften or crystallise below 600 K.", "at_300_k_w_per_m_k": 0.146, "along_x_y_and_z_at_300_k_w_per_m_k": [0.144, 0.158, 0.135], "by_temperature_w_per_m_k": {"100 K": 0.135, "150 K": 0.141, "200 K": 0.144, "250 K": 0.145, "300 K": 0.146, "400 K": 0.146, "500 K": 0.147, "600 K": 0.147}}, "dielectric_response": {"method": "Perturbation theory in r²SCAN+rVV10 by our DFT code, on one shifted k-point, with the ions' part from the harmonic modes at Γ. One soft mode can dominate that part in a cell.", "known_error": "These weren't checked against measurements, and defect levels in a quenched cell's gap can inflate them. In 99 chalcogenide cells the electronic constant was a median 6% above that of a method in VASP, and the static one 9%. In this cell, the program warned that the k-points may be too few for this response.", "electronic_dielectric_constant": 12.4, "static_dielectric_constant": 19.8, "mean_born_charges_e": {"Ge": 2.25, "Sb": 2.47, "Se": -1.83, "Te": -1.08}}, "run_times": ["r²SCAN+rVV10 relaxation, perturbation theory with a field and Allen–Feldman sums in our DFT code (101 atoms): 1,315 s on 16 vCPUs (AMD EPYC)."]}